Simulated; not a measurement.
{"formula": "ZnAs", "space_group": "P-1", "property": "relaxed structure and formation energy", "method": {"name": "r²SCAN", "program": "dft", "known_error": "On compounds other than oxides and halides in our tests, it missed measured formation enthalpies by 0.06 eV per atom and volumes by 1.6% on average. Its competing phases and elements may have used any of our builds. Put on one zero, their energies agreed within 0.13 meV per atom in nine of ten, but about one magnetic run in fifty ended in another state."}, "notes": ["A learned potential took the relaxation's first steps, and DFT finished it. No distortion of lower symmetry was looked for, except any that an order of spins or orbitals brings, so the crystal may be unstable against one.", "The hull is built from a list of measured and predicted phases of these elements, in the same method. Most of those were relaxed by a learned potential and then loosely by DFT, which in a few left the potential's cell as it was.", "The states at the Fermi level are averaged over about 0.1 eV.", "The formation energy is relative to hcp Zn and black As (not its usual form)."], "structure": {"cell": {"a": 4.184, "b": 4.19, "c": 5.823, "alpha": 107.08, "beta": 91.12, "gamma": 119.58}, "sites": [["Zn", "2i", 0.2217, 0.0644, 0.2072], ["As", "2i", 0.0949, 0.5572, 0.72]], "relaxed_in": "r²SCAN", "before_relaxation": {"source": "a calculated one from the Alexandria database", "space_group": "P-1", "cell": {"a": 4.242, "b": 4.26, "c": 5.823, "alpha": 106.84, "beta": 90.25, "gamma": 119.67}, "sites": [["Zn", "2i", 0.2321, 0.0727, 0.205], ["As", "2i", 0.0862, 0.552, 0.7229]]}}, "values": {"formation_energy_eV_per_atom": -0.176, "energy_above_hull_meV_per_atom": 46, "cohesive_energy_eV_per_atom": 2.35, "band_gap_eV": 0.0, "states_at_fermi_level_per_eV_per_atom": 0.04, "unenhanced_sommerfeld_coefficient_mJ_per_K2_per_mol_of_atoms": 0.1, "density_g_per_cm3": 5.6, "volume_Å3_per_atom": 20.79, "magnetic_order": "none", "dimensions_of_bonding": 3, "is_polar": false, "nearest_neighbours_Å": {"Zn–As": 2.44}, "neighbours": {"Zn": "4 As (3 at 2.44 to 2.48 and 1 at 2.85 Å) and 1 Zn at 2.76 Å [ZnAs₄, with angles of 82 to 119°; 1 more As at 3.31 Å]", "As": "4 Zn (3 at 2.44 to 2.48 and 1 at 2.85 Å) and 1 As at 2.50 Å"}, "lowest_mixture_of_other_formulas": [{"formula": "Zn3As2", "space_group": "I4_1/acd", "share_of_atoms": 0.625, "formation_energy_eV_per_atom": -0.221, "structure_is_from": "the Materials Project"}, {"formula": "ZnAs2", "space_group": "P2_1/c", "share_of_atoms": 0.375, "formation_energy_eV_per_atom": -0.223, "structure_is_from": "the Materials Project"}], "energy_above_that_mixture_meV_per_atom": 46}, "measured": ["Measured on ZnAs (Pbca): band gap 0.9 eV (diffuse reflectance).", "Measured on ZnAs (Pbca): volume 19.46 Å³/atom (100 K, diffraction).", "Measured on ZnAs (Pbca): volume 19.49 Å³/atom (300 K, diffraction)."], "notes_on_the_results": {"notes": ["Through its 4 As, Zn shares edges with 3 Zn, and corners with 6 Zn (Zn–As–Zn 117 to 119°).", "Another structure of this formula, a measured one (COD 4340532) in space group Pbca, lies 22 meV per atom below the crystal. That structure has a formation energy of −0.198 eV per atom and 19.4 Å³ per atom, and is listed with 16 atoms in its primitive cell. On its own mesh of k-points, that structure's gap is 0.8 eV in r²SCAN (a full calculation, which looks between those k-points, may find it up to 1 eV narrower, or closed).", "No lower state came from starting with parallel spins.", "It has no gap, as the valence and conduction bands overlap, by at least 0.28 eV."]}, "run_times": {"relaxation_and_ground_state": ["The learned potential PET-MAD, first guess at the structure, which DFT may not use (4 atoms): 11 s on 4 vCPUs (AMD EPYC).", "r²SCAN single point, 5 runs (4 atoms): from 8 s (120 k-points, spin-polarised) to 17 s (432 k-points, spin-polarised, light settings) on 4 vCPUs (AMD EPYC), summing to 63 s.", "r²SCAN relaxation (4 atoms, 224 k-points, 8 steps): 18 s on 4 vCPUs (AMD EPYC).", "r²SCAN relaxation (4 atoms, 2,560 k-points, 7 steps): 39 s on 16 vCPUs (AMD EPYC).", "r²SCAN single point with band energies, 2 runs (4 atoms, 600 k-points): 8 s (bands at 1,284 k-points) and 23 s (bands at 4,716 k-points) on 16 vCPUs (AMD EPYC).", "r²SCAN single point with band energies, 2 runs (4 atoms, 600 k-points): 13 s (bands at 15 k-points) and 17 s (bands at 45 k-points) on 4 vCPUs (AMD EPYC).", "Together these used 27 vCPU-minutes."]}}